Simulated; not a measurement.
{"formula": "Ta4CoAs", "space_group": "I422", "property": "relaxed structure and formation energy", "method": {"name": "r²SCAN", "program": "dft", "known_error": "On magnetic metals in our tests, it missed measured formation enthalpies by 0.08 eV per atom and volumes by 2% on average. Its competing phases and elements may have used any of our builds. Put on one zero, their energies agreed within 0.13 meV per atom in nine of ten, but about one magnetic run in fifty ended in another state."}, "notes": ["A learned potential took the relaxation's first steps, and DFT finished it. No distortion of lower symmetry was looked for, except any that an order of spins or orbitals brings, so the crystal may be unstable against one.", "The values with spin–orbit coupling rest on a further run, with no atom moved and the spins started along c. All the others leave it out.", "The hull is built from a list of measured and predicted phases of these elements, in the same method. Most of those were relaxed by a learned potential and then loosely by DFT, which in a few left the potential's cell as it was.", "In our tests the cohesive energies of 22 transition metals missed by 0.4 eV per atom on average, and a compound carries its elements' errors in proportion.", "The states at the Fermi level are averaged over about 0.1 eV.", "The formation energy is relative to bcc Ta, ferromagnetic fcc Co (lower in r²SCAN than its usual form) and black As (not its usual form).", "Our list of phases has no other structure of this formula, so none was compared.", "r²SCAN puts the magnetic metals Cr, Fe and Co too low in energy beside many of their compounds, so one that has been made can seem unstable, most of all where that element is among its competing phases. In our tests, the formation energies of CoSb, Co₂P, Zr₂Co, HfCo₂, FeGe, FeSi and Cr₃Si lay about 0.1 to 0.2 eV per atom above measured ones, but those of Pt's alloys with Cr or Fe (CrPt₃, FePt, FePt₃ and Fe₃Pt) lay about as far below."], "caution": "Some of these results are doubtful; see the notes after them.", "values": {"formation_energy_eV_per_atom": -0.384, "energy_above_hull_meV_per_atom": 0, "cohesive_energy_eV_per_atom": 6.95, "band_gap_eV": 0.0, "states_at_fermi_level_per_eV_per_atom": 0.31, "unenhanced_sommerfeld_coefficient_mJ_per_K2_per_mol_of_atoms": 0.74, "density_g_per_cm3": 14.88, "volume_Å3_per_atom": 15.95, "magnetic_order": "antiferromagnetic", "kind_of_order_is_decided_in_this_method": false, "net_moment_μB_per_formula_unit": 0.0, "formation_energy_with_spin_orbit_eV_per_atom": -0.394, "band_gap_with_spin_orbit_eV": 0.0, "states_at_fermi_level_with_spin_orbit_per_eV_per_atom": 0.32, "dimensions_of_bonding": 3, "is_polar": false, "nearest_neighbours_Å": {"Co–As": 2.5, "Ta–Co": 2.64}, "neighbours": {"Ta": "2 Co at 2.64 Å, 2 As at 2.64 Å and 11 Ta at 2.79 to 3.29 Å", "Co": "2 As at 2.50 Å and 8 Ta at 2.64 Å", "As": "2 Co at 2.50 Å and 8 Ta at 2.64 Å"}, "lowest_mixture_of_other_formulas": [{"formula": "Ta3As", "space_group": "P4_2/n", "share_of_atoms": 0.667, "formation_energy_eV_per_atom": -0.402, "structure_is_from": "the Materials Project"}, {"formula": "TaCo", "space_group": "Pm-3m", "share_of_atoms": 0.333, "formation_energy_eV_per_atom": -0.207, "structure_is_from": "the Materials Project"}], "energy_above_that_mixture_meV_per_atom": -48}, "structure": {"cell": {"a": 6.191, "c": 4.994}, "sites": [["Ta", "8j", 0.1593, 0.6593, 0.25], ["Co", "2a", 0, 0, 0], ["As", "2b", 0, 0, 0.5]], "relaxed_in": "r²SCAN", "before_relaxation": {"source": "a calculated one, made by putting other elements into a structure from the Materials Project or the Crystallography Open Database and relaxing it with the learned potential PET-OMat", "space_group": "I422", "cell": {"a": 6.236, "c": 4.999}, "sites": [["Ta", "8j", 0.1584, 0.6584, 0.25], ["Co", "2a", 0, 0, 0], ["As", "2b", 0, 0, 0.5]]}}, "notes_on_the_results": {"notes": ["The relaxed crystal is itself among the listed phases, one built by analogy with a form of Ta₄CoSi.", "The magnetic order is undecided, since the lowest states are too close to rank with confidence. Only some starts reach its moments, and DFT often gives such a metal moments that the real one lacks, so this one's may not be real."]}, "run_times": {"relaxation_and_ground_state": ["r²SCAN single point, 11 runs: from 7 s (6 atoms, 7×7×7 k-mesh, light settings) to 39 s (12 atoms, 160 k-points, spin-polarised, light settings) on 4 vCPUs (AMD EPYC), summing to 3.0 min.", "r²SCAN single point, 2 runs (12 atoms, spin-polarised): 21 s (180 k-points, light settings) and 43 s (500 k-points) on 16 vCPUs (AMD EPYC).", "r²SCAN relaxation, 2 runs (6 atoms, 360 k-points): 12 s (2 steps) and 15 s (5 steps) on 4 vCPUs (AMD EPYC).", "r²SCAN single point with band energies (12 atoms, 500 k-points, bands at 361 k-points, spin-polarised): 65 s on 16 vCPUs (AMD EPYC).", "r²SCAN single point with density of states (12 atoms, 108 k-points, 864-point k-mesh for the density of states, spin-polarised): 33 s on 16 vCPUs (AMD EPYC).", "r²SCAN+SOC single point with density of states (12 atoms, 108 k-points, 864-point k-mesh for the density of states): 82 s on 16 vCPUs (AMD EPYC).", "Together these used 79 vCPU-minutes."]}}